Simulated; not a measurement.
{"formula": "Sr4SbAsO", "space_group": "I4mm", "property": "point defect", "of": {"defect": "C on As's site"}, "method": {"name": "r²SCAN+rVV10 supercell at one k-point, searched from several starting structures in PBEsol, relaxed in VASP, given its energies by single points in our DFT code, corrected for its size, and set against HSE06's band edges", "program": "VASP 6.6.1 for the supercells' structures, with our DFT code for their energies, our DFT code for the band edges and the permittivity, and pydefect 0.10.1 for the correction", "known_error": "Twenty-four acceptors' levels were 0.26 eV from measured ones on average, and mostly too deep; formation energies were 0.5 eV off for Schottky and Frenkel pairs, nearly all in halides, and a like calculation of neutral oxygen vacancies was 0.8 eV off. All those tests but the oxygen vacancies' had VASP's energies for the supercells, and not our DFT code's. The cells weren't relaxed again in our DFT code, which would usually change the energies only slightly. A capture's relaxation and emission peak are more sensitive to that."}, "notes": ["Charges from +3 to −1 were calculated, in a supercell of 56 atoms whose images lie 9.7 Å apart. There, at one mean-value k-point, away from Γ, VASP relaxed 19 defect structures with PBEsol, and then, with r²SCAN+rVV10, the best at each charge that the defect held. A relaxation stops, often at its first step in the second functional, once it is predicted to gain under 4 meV more in the first or 8 meV in the second, and that gain is counted. One that runs out of steps may have up to 50 meV left. The size correction (after Kumagai and Oba) uses a static permittivity of 14 to 21 by axis.", "O₂ is taken as no richer than at 1000 K and 1 bar, and all else is at 0 K.", "The remaining notes are on the crystal's structure and ground state.", "The gap in r²SCAN+rVV10 is typically 20 to 30% too narrow, by our tests.", "With spin–orbit coupling a gap in r²SCAN+rVV10 is usually too narrow, so it needn't be nearer the real one than the gap without."], "caution": "Some of these results are doubtful; see the notes after them.", "values": {"host_band_gap_eV": 1.74, "stable_charges": [2, 1, 0, -1], "transition_levels": [{"charges": "+2/+1", "above_valence_band_eV": 0.05, "below_conduction_band_eV": 1.69}, {"charges": "+1/0", "above_valence_band_eV": null, "below_conduction_band_eV": null}, {"charges": "0/-1", "above_valence_band_eV": 0.94, "below_conduction_band_eV": 0.8}], "formation_energy_with_fermi_level_at_valence_band_top_eV": {"+2": 2.33, "+1": null, "0": 2.82, "-1": 3.76}, "formation_energy_with_fermi_level_in_mid_gap_eV": 2.82, "growth_for_these_energies": {"favours_the_defect": "most", "chemical_potentials_from_elements_at_0_K_eV": {"C": -0.32, "As": -3.55}, "in_equilibrium_with": ["elemental Sr", "solid Sr₄Sb₂O from the Materials Project", "solid Sr₂C₃ from our own calculations", "solid SrO from the Materials Project"]}, "unpaired_electrons": {"+2": 3, "+1": null, "0": 1, "-1": 0}, "capture_of_a_carrier": {"charge_before": -1, "captures": "hole", "zero_phonon_line_eV": 0.94, "relaxation_energy_eV": 0.43, "mean_phonon_energy_meV": 27, "huang_rhys_factor": null, "classical_barrier_to_nonradiative_capture_eV": null, "emission_peak_if_radiative_eV": 0.52, "emission_width_at_300_K_eV": 0.36}}, "structure": {"cell": {"a": 4.871, "c": 17.063}, "sites": [["Sr", "2a", 0, 0, 0], ["Sr", "2a", 0, 0, 0.3498], ["Sr", "4b", 0, 0.5, 0.1608], ["Sb", "2a", 0, 0, 0.8039], ["As", "2a", 0, 0, 0.5317], ["O", "2a", 0, 0, 0.1465]], "relaxed_in": "r²SCAN+rVV10", "starting_structure": "a calculated one, made by putting other elements into a structure from the Materials Project or the Crystallography Open Database and relaxing it with the learned potential PET-OMat"}, "ground_state": {"method": "r²SCAN+rVV10", "program": "our DFT code", "energy_above_hull_meV_per_atom": 0, "magnetic_order": "none"}, "notes_on_the_results": {"notes": ["Aligned by the mean electrostatic potential, HSE06's valence-band top lies 0.21 eV below r²SCAN+rVV10's, and its conduction-band bottom 0.09 eV above r²SCAN+rVV10's, whose gap is 1.44 eV with the supercell's settings. These values leave out spin–orbit coupling, which narrows the ground state's gap by 0.13 eV. Unless it is said below, a deep level stays put while those edges move, so its depth changes by that edge's shift.", "The formation energies and levels are from single points in our DFT code with r²SCAN+rVV10, at the same k-point, on the structures that VASP relaxed: the perfect cell's and the defect's at charges of +3, +2, +1, 0 and −1. The elements' energies are our DFT code's too, as the chemical potentials are. The structures, the spins, the orbitals that decide which states count and the relaxation that follows a capture are VASP's. So are r²SCAN's own gap and band edges above.", "At a charge of −1, it has 5 Sr at 2.71 to 2.79 Å, where As had 9 Sr at 3.11 to 3.49 Å (of which 4 Sr are now 3.69 to 3.76 Å away), and lies 0.4 Å off the site, and one Sr atom has moved 0.8 Å towards the defect's site. At a charge of 0, with one unpaired electron and 76% of the atoms' spin on one C, it has 6 Sr at 2.68 to 3.68 Å, where As had 9 Sr at 3.11 to 3.49 Å (of which 3 Sr are now 3.73 to 3.77 Å away). At a charge of +1, with two unpaired electrons and 83% of the atoms' spin on one C, it has 6 Sr at 2.97 to 3.65 Å, where As had 9 Sr at 3.11 to 3.49 Å (of which 3 Sr are now 3.80 to 3.87 Å away), and lies 0.3 Å off the site. At a charge of +2, with three unpaired electrons and 81% of the atoms' spin on one C, it has 5 Sr at 3.06 to 3.49 Å, where As had 9 Sr at 3.11 to 3.49 Å (of which 4 Sr are now 3.84 Å away), and lies 0.4 Å off the site.", "At a charge of −1 the defect can capture a hole from the valence-band top, which frees 0.94 eV. The atoms then move, by 2.6 amu^½ Å in mass-weighted distance, and give 0.43 eV to phonons, so the emission peaks at 0.52 eV. Of that relaxation, 0.15 eV is the correction for the cell's size, mostly for the ions' polarisation beyond it. The motion and its forces are only those within the cell. By the forces that set off that motion, the phonons' mean energy is 27 meV. That makes the band 0.25 eV wide at half its height in the cold, and 0.36 eV at 300 K. The classical barrier to capture and the Huang–Rhys factor are too sensitive to the small forces that were left on the initial structure to be given. Any error in HSE06's gap passes into these energies. Stiff modes rule the phonons' mean energy, so a Huang–Rhys factor made from it would be a lower bound. In our tests in GaN, this method's emission peaks were 0.15 to 0.9 eV too low.", "That near the valence-band top, and at so high a charge, (+2/+1) may not lie in the gap at all, given the error of the correction for the cell's size.", "The level (+2/+1) lies inside r²SCAN's own valence band, and would leave the gap if it moved with that edge to HSE06's. Each charge's spin was chosen at a k-point that splits degenerate levels, and in PBEsol unless another came close there, so a higher one may be the true one. Only the nearest neighbours are listed, so longer bonds may be left out.", "With two or more holes, this defect may have a lower structure than the search found, since the atoms around it can then bond or move in more ways than were tried. So the values that this is likeliest to change aren't given, and the others are for the structures that were found."]}, "run_times": {"this_property": ["Our DFT code, r²SCAN single point, 2 runs (7 atoms): 9 s (75 k-points) and 14 s (243 k-points) on 4 vCPUs (AMD EPYC).", "Our DFT code, r²SCAN single point with band energies, 6 runs (7 atoms, 75 k-points): from 7 s (bands at 6 k-points) to 19 s (bands at 50 k-points) on 4 vCPUs (AMD EPYC), summing to 62 s.", "Our DFT code, HSE06 single point (7 atoms, 72 k-points): 33 s on 16 vCPUs (AMD EPYC).", "Our DFT code, r²SCAN single point with band energies (7 atoms, 147 k-points, bands at 4 k-points): 13 s on 4 vCPUs (Intel Xeon).", "Our DFT code, r²SCAN DFPT Γ-point phonons, permittivity and Born charges with their ground state (7 atoms, 72 k-points, 576-point k-mesh for the density and further k-points of its own for the field's response): 1.9 min on 16 vCPUs (Intel Xeon).", "pydefect, finite-size charge corrections, 21 runs: 2 to 3 s each on 4 vCPUs, summing to 47 s.", "Our DFT code, r²SCAN+rVV10 single point, 6 runs (56 atoms, 1 k-point): from 38 s (charged cell) to 2.6 min (spin-polarised, charged cell) on 4 vCPUs (Intel Xeon), summing to 7.2 min.", "Our DFT code, r²SCAN+rVV10 single point with band energies (7 atoms, 147 k-points, bands at 4 k-points): 13 s on 4 vCPUs (Intel Xeon).", "Its runs, timed or not, include those on the perfect crystal, and any on an element, but not those behind its hull of competing phases."]}}